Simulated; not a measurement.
{"formula": "Na5AlO4", "space_group": "Pmmn", "property": "orbital make-up of the electronic states", "method": {"name": "r²SCAN, with Löwdin's projections of the states", "program": "our DFT code", "known_error": "In our tests on 61 crystals, our DFT code and VASP agreed within 0.05 eV on a centre and 1 point on a share nine times in ten, but another choice of orbitals often changes a share by 10 to 60% of itself, and typically moves a centre by 0.1 eV, or by 0.3 for an early metal's d and 0.7 for a metal's p."}, "notes": ["Our DFT code projects the states on free atoms' orbitals, made orthogonal by Löwdin's method, and our own script averages over energy, so counts and shares are approximate.", "A shell's centre is the mean energy of the middle 80% of its filled states, over all its element's atoms, and its marks are the means around their 10% and 90% points. Its count includes its share of the bonds, so a formally empty shell has one too.", "What a shell has below the lowest energy that is counted, as in the 2s bands of N, O and F, is left out, so its count can be short.", "Energies are from the valence-band top, and states are counted down to −12 eV. A shell may have gaps between its marks, so its centre is a mean and needn't be a level. Weight in a distant band can pull a mark far out, and the centre too.", "The shares of the highest filled and the lowest empty state are means over any states that are degenerate with them. Those within 0.3 eV can differ, since a flatter band nearby can outweigh that state.", "The remaining notes are on the crystal's structure and ground state.", "The gap in r²SCAN is typically 20 to 30% too narrow, by our tests."], "caution": "Some of these results are doubtful; see the notes after them.", "structure": {"origin_choice": 2, "cell": {"a": 7.01, "b": 7.218, "c": 5.36}, "sites": [["Na", "2a", 0.25, 0.25, 0.178], ["Na", "8g", 0.0127, 0.5582, 0.2595], ["Al", "2b", 0.25, 0.75, 0.7827], ["O", "4e", 0.25, 0.5409, 0.9663], ["O", "4f", 0.5349, 0.25, 0.3983]], "relaxed_in": "r²SCAN", "starting_structure": "a calculated one from the Open Quantum Materials Database"}, "values": {"filled_shells": {"Al 3p": {"electrons_per_atom": 0.8, "centre_eV": -2.04, "lower_mark_eV": -2.3, "upper_mark_eV": -1.5}, "O 2p": {"electrons_per_atom": 5.3, "centre_eV": -1.06, "lower_mark_eV": -2.5, "upper_mark_eV": -0.2}}, "shares_within_0.3_eV_of_the_valence_band_top_percent": {"O 2p": 97, "the rest": 3}, "shares_within_0.3_eV_of_the_conduction_band_bottom_percent": {"O 2p": 4, "the rest": 96}, "shares_of_the_highest_filled_state_percent": {"O 2p": 98, "the rest": 2}, "shares_of_the_lowest_empty_state_percent": {"the rest": 100}}, "ground_state": {"method": "r²SCAN", "program": "our DFT code", "energy_above_hull_meV_per_atom": 7, "magnetic_order": "none"}, "notes_on_the_results": {"notes": ["The rest of the states lies in shells that aren't named, such as most elements' outer s, or in no orbital, as between the atoms. At the conduction-band bottom it is so large that the named shells are a poor description. Most metals' empty p shells aren't projected on, so their neighbours' counts and shares take in part of that weight.", "The remaining notes are on the crystal's structure and ground state.", "The crystal lies 7 meV per atom above another structure of this formula, a measured one (COD 7117899) in space group Pbca."]}, "run_times": {"this_property": ["Our DFT code, r²SCAN single point with density of states (20 atoms, 80 k-points, 704-point k-mesh for the density of states): 25 s on 16 vCPUs (Intel Xeon)."]}}